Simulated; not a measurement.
{"material": "amorphous Sb₃₉Ge₉Se₅₂", "family": "infrared chalcogenide glasses", "design": {"base": "Se", "second": "Sb", "second_percent": 39, "third": "Ge", "third_percent": 9, "fourth": null, "fourth_percent": 0}, "nominal_atomic_percent": {"Ge": 9.0, "Sb": 39.0, "Se": 52.0}, "method": "One cell of this glass, which learned potentials quenched from the melt and DFT then relaxed. One cell's values scatter about the glass's. The melts were cooled under a load, which was chosen to bring six trial glasses near their measured densities. So fast a quench leaves more disorder than a real glass has, and the composition may really crystallise or unmix. VASP then calculated the cells in r²SCAN+rVV10 at one k-point, without spin. A cell counts as relaxed if no force is over 0.15 eV/Å. A learned potential proposes how the ions follow a strain or a field, and directions in which it slides are pinned. That can leave one cell's modulus a fifth too high. The moduli are Voigt's averages, an upper bound. Neighbours are counted within 0.4 Å of the sum of their covalent radii but not across four-membered rings, and their means are over the atoms. The mean bond length averages each kind of bond's median. The formation energy is from the elements' crystals and molecules, whose runs had their own cutoff and k-meshes, with no correction. The electrons' responses are plain r²SCAN's. The spectrum is of independent electrons on a finer mesh, with the empty bands raised by HSE06's shift. Tauc's line is fitted where α is 100,000 to 400,000 per cm. The index is at 1550 nm, from that spectrum alone. The index leaves out the defects' absorption, below the Tauc gap or under 0.25 eV in r²SCAN. A nearly gapless cell's index can be a fifth from the others'.", "check_against_measurements": {"summary": "Against measurements on chalcogenide films and glasses, this method's mean error, and its root-mean-square error in a change, were: density 3% low and 4% (32 cases, and 1 with no value); Young's modulus 14% low and 20% (32 cases); index 7% high and 11% (18 cases); dielectric constant κ 4% high and 24% (8 cases, and 2 with no value); Tauc gap 22% low and 29% (27 cases). Over amorphous materials of all sorts, they were 1% high and 2% for 50 bond lengths, and 1% high and 13% for 53 coordination numbers. Between like materials the Tauc gap did no better than predicting no change. There were too few cases to judge dielectric constant κ. No formation energy or thermal conductivity was compared.", "properties": {"density": {"bar": "met", "least_change_taken_as_resolved": "10%"}, "Young's modulus": {"bar": "missed, with an error in a change of 20%, against a bar of 13% and 44% for predicting no change", "least_change_taken_as_resolved": "22%"}, "refractive index": {"bar": "missed, with an error in a change of 11%, against a bar of 3.5% and 22% for predicting no change", "least_change_taken_as_resolved": "13%"}, "mean bond length": {"bar": "missed, with an error in a change of 2.7% among films, against a bar of 2% and 22% for predicting no change", "least_change_taken_as_resolved": "4%"}, "mean coordination number": {"bar": "missed, with an error in a change of 13% (15% among films), against a bar of 10% and 69% for predicting no change", "least_change_taken_as_resolved": "17%"}}, "failed": {"Tauc gap, between like materials": "an error in a change of 29%, against a bar of 9% and 24% for predicting no change"}}, "atoms_in_the_cell": {"Ge": 9, "Sb": 38, "Se": 51}, "density_g_per_cm3": 5.169, "youngs_modulus_gpa": 20.489, "mean_coordination": 2.673, "mean_bond_length_angstrom": 2.62, "formation_energy_ev_per_atom": -0.15, "bulk_modulus_gpa": 16.196, "shear_modulus_gpa": 7.947, "failures": [], "structure_from_the_learned_potential": {"cubic_cell_side_angstrom": 14.289, "positions_angstrom": {"Ge": [[13.692, 5.496, 11.022], [10.62, 10.998, 7.615], [8.539, 13.048, 14.199], [8.327, 2.864, 10.877], [13.026, 7.44, 7.925], [6.025, 4.517, 9.087], [7.665, 10.469, 9.303], [10.27, 5.983, 12.865], [3.569, 3.496, 2.393]], "Sb": [[4.668, 3.875, 12.803], [1.722, 11.908, 13.214], [10.344, 0.597, 7.634], [9.429, 13.082, 3.468], [4.509, 8.536, 10.329], [14.18, 9.866, 1.529], [3.868, 9.736, 2.958], [6.551, 6.771, 1.929], [8.104, 5.25, 6.167], [9.277, 13.754, 11.772], [6.736, 10.135, 2.62], [2.384, 12.669, 8.78], [7.188, 2.597, 3.508], [12.778, 13.251, 10.386], [11.03, 4.09, 8.746], [4.808, 13.963, 0.365], [1.068, 8.278, 3.7], [0.726, 5.983, 0.089], [3.349, 2.223, 5.9], [0.107, 1.922, 2.104], [13.714, 1.243, 11.857], [10.135, 8.853, 11.141], [2.615, 8.117, 7.126], [12.091, 0.208, 4.188], [12.636, 7.567, 4.289], [9.354, 6.064, 2.007], [10.921, 1.779, 12.472], [4.232, 6.756, 13.065], [11.267, 1.148, 0.983], [7.187, 12.433, 6.216], [5.927, 4.046, 1.209], [1.602, 14.146, 3.543], [1.283, 10.336, 5.774], [4.736, 12.398, 10.558], [4.506, 1.362, 9.375], [14.184, 3.879, 4.202], [12.256, 12.642, 0.544], [6.545, 9.029, 5.284]], "Se": [[7.333, 2.652, 8.478], [5.397, 10.351, 8.519], [0.587, 11.695, 10.511], [13.558, 3.816, 9.358], [3.634, 11.335, 4.978], [4.193, 1.403, 3.532], [6.692, 4.834, 11.416], [0.663, 6.367, 7.009], [1.034, 1.056, 5.843], [9.443, 3.928, 3.558], [6.599, 7.528, 13.756], [1.912, 0.856, 9.403], [3.104, 6.738, 1.077], [6.385, 12.066, 13.946], [12.963, 5.53, 2.571], [4.701, 0.177, 7.044], [3.341, 13.933, 12.413], [6.605, 12.652, 3.376], [13.673, 12.616, 3.44], [0.102, 8.417, 13.668], [9.149, 8.983, 8.249], [2.1, 2.851, 0.66], [8.456, 0.449, 5.706], [1.589, 5.318, 11.871], [7.12, 1.081, 11.987], [11.664, 11.889, 12.298], [3.058, 12.317, 1.339], [2.389, 4.715, 4.106], [12.709, 9.547, 6.937], [5.957, 4.36, 4.973], [9.121, 4.418, 14.206], [11.194, 6.127, 7.16], [11.831, 9.28, 2.53], [2.101, 8.846, 9.612], [0.191, 14.019, 13.924], [9.713, 11.402, 1.17], [12.414, 4.873, 12.932], [10.34, 8.141, 13.753], [3.76, 3.859, 8.952], [8.597, 7.427, 4.836], [13.163, 7.714, 10.298], [4.131, 10.376, 12.152], [7.759, 9.918, 11.584], [4.49, 7.633, 4.499], [9.342, 11.009, 5.376], [8.219, 12.705, 8.768], [6.521, 6.506, 7.957], [9.52, 6.334, 10.659], [11.301, 2.724, 6.547], [12.146, 13.392, 6.581], [8.676, 0.696, 1.37]]}}, "structure_relaxed_by_dft": {"cubic_cell_side_angstrom": 14.407, "positions_angstrom": {"Ge": [[13.821, 5.589, 11.132], [10.703, 11.019, 7.737], [8.601, 13.196, 14.332], [8.28, 3.073, 11.168], [13.032, 7.498, 7.994], [6.054, 4.612, 9.112], [7.715, 10.496, 9.362], [10.382, 6.084, 12.964], [3.781, 3.348, 2.235]], "Sb": [[4.442, 4.257, 12.796], [1.78, 12.057, 13.323], [10.441, 0.556, 7.768], [9.557, 13.261, 3.588], [4.439, 8.622, 10.379], [14.357, 9.918, 1.594], [3.922, 9.791, 3.014], [6.354, 6.252, 2.012], [8.137, 5.269, 6.153], [9.294, 14.003, 11.892], [6.792, 10.283, 2.752], [2.402, 12.882, 8.765], [7.19, 2.609, 3.584], [12.91, 13.457, 10.522], [11.073, 4.143, 8.875], [4.86, 14.114, 0.264], [1.112, 8.305, 3.736], [0.757, 6.043, 0.063], [3.418, 2.186, 5.839], [0.203, 1.857, 2.05], [13.877, 1.28, 12.039], [10.229, 8.95, 11.211], [2.541, 8.089, 7.198], [12.192, 0.207, 4.333], [12.786, 7.555, 4.279], [9.23, 6.019, 2.0], [11.056, 1.844, 12.633], [4.245, 7.089, 13.342], [11.366, 1.123, 0.984], [7.3, 12.512, 6.258], [6.192, 3.614, 0.865], [1.627, 14.154, 3.577], [1.296, 10.366, 5.806], [4.782, 12.512, 10.543], [4.514, 1.463, 9.435], [0.074, 3.832, 4.162], [12.329, 12.679, 0.548], [6.647, 9.068, 5.415]], "Se": [[7.418, 2.736, 8.693], [5.41, 10.408, 8.605], [0.601, 11.915, 10.587], [13.603, 3.894, 9.47], [3.596, 11.409, 5.033], [4.292, 1.273, 3.516], [6.562, 5.059, 11.467], [0.534, 6.402, 7.062], [1.104, 0.988, 5.866], [9.489, 3.946, 3.591], [6.627, 7.621, 14.209], [1.914, 0.93, 9.457], [3.117, 6.656, 1.215], [6.461, 12.157, 14.167], [13.232, 5.524, 2.569], [4.728, 0.121, 7.181], [3.37, 14.037, 12.451], [6.566, 12.756, 3.489], [13.761, 12.704, 3.542], [0.323, 8.557, 13.821], [9.178, 9.019, 8.251], [2.147, 2.784, 0.586], [8.593, 0.433, 5.763], [1.66, 5.452, 11.926], [7.121, 1.206, 12.22], [11.693, 12.096, 12.387], [3.121, 12.482, 1.3], [2.583, 4.597, 4.018], [12.8, 9.607, 6.985], [5.954, 4.418, 5.035], [9.148, 4.481, 14.222], [11.191, 6.18, 7.264], [11.989, 9.229, 2.47], [2.058, 9.062, 9.591], [0.174, 14.113, 14.042], [9.848, 11.542, 1.086], [12.552, 5.023, 13.081], [10.463, 8.279, 13.79], [3.799, 3.916, 8.82], [8.615, 7.451, 4.796], [13.225, 7.787, 10.349], [4.183, 10.511, 12.171], [7.804, 9.913, 11.644], [4.556, 7.763, 4.58], [9.487, 11.145, 5.414], [8.285, 12.735, 8.867], [6.61, 6.585, 7.984], [9.642, 6.426, 10.742], [11.323, 2.731, 6.699], [12.275, 13.519, 6.721], [8.794, 0.73, 1.381]]}}, "run_times": ["melt and quench on a learned NEP in LAMMPS, and an anneal on PET-MAD-S 1.6, 6 runs (98 to 102 atoms): 988 to 1,044 s each on 4 vCPUs (AMD EPYC).", "r²SCAN+rVV10 relaxation in VASP, 6 runs (98 to 102 atoms): 474 to 1,891 s each on 16 vCPUs (AMD EPYC, Intel Xeon).", "r²SCAN response to a field in VASP, with no result: 7,667 s on 16 vCPUs (AMD EPYC).", "r²SCAN+rVV10 elastic constants in VASP, 6 runs (98 to 102 atoms): 730 to 1,731 s each on 16 vCPUs (AMD EPYC).", "HSE06 levels in VASP, 4 runs (98 to 102 atoms): 159 to 324 s each on 16 vCPUs (AMD EPYC, Intel Xeon).", "r²SCAN optical spectrum in VASP, 4 runs (98 to 102 atoms): 575 to 802 s each on 16 vCPUs (AMD EPYC, Intel Xeon).", "r²SCAN response to a field in VASP, 3 runs (98 to 102 atoms): 1,216 to 3,899 s each on 16 vCPUs (AMD EPYC, Intel Xeon).", "r²SCAN+rVV10 force constants in VASP, 3 runs (98 to 102 atoms): 572 to 1,058 s each on 16 vCPUs (AMD EPYC)."]}